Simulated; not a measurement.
{"subject": "A step of wet etching: the Ge–O bond of Ge(GeH₃)₃–OH, attacked in water by H₂O₂, keeping its O–O bond, with 3 further water molecules", "context": "The cluster is a free molecule that stands for one site of germanium, with no lattice to hold it. The etchant is met in peroxide baths. Clusters and etchants are crossed systematically, so this needn't be a workable etch, and one step's rate isn't a film's etch rate.", "cluster_smiles": "[GeH3][Ge:1]([GeH3])([GeH3])[OH:2]", "etchant_smiles": "[OH:3]O", "numbered_atoms": "1 is the centre, 2 leaves it, and 3 or an atom like it attacks. Protons on N, O, S and halogens are free to move, so the names are of the starting forms.", "total_charge": 0, "method": {"search": "A learned potential (OrbMol-v2), with a correction for the solvent that we fitted to DFT, searched at random for the complexes, intermediates and saddles, with protons passing directly or by way of the other molecules. It kept only paths on which the named etchant breaks the named bond, though a water may bind the centre too, and which leave the cluster's other bonds whole. So an attack by another of the molecules, on another bond or on a capping group may be faster. Most of that search ran on a quicker network that we taught to copy the potential, which then refined the lowest. All structures are closed shells, so no path by way of radicals, or of the solid's own electrons and holes, was searched.", "structures_and_vibrations": "B3LYP-D4 in PySCF, in a C-PCM continuum of water with SMD's radii (but at least 2 Å for metals), then converged the lowest candidates, followed each saddle downhill to both its ends by relaxations in short steps, and gave the vibrations, by differences of its forces. Its basis is def2-SVP on H to F, and def2-TZVP on heavier atoms without the main groups' f functions, with diffuse functions on N, chalcogens and halogens. Every structure, vibration and energy here is from DFT or beyond. ", "energies": "Final energies are single points by PySCF, in the def2-TZVPD basis with density fitting, in SMD's continuum of water at 25 °C, with SMD18's radii for Br and I and at least 2 Å for each metal. Elements past Kr have def2's scalar-relativistic core potentials, and there is no other relativity, no spin–orbit coupling and no counterpoise correction. The second continuum is C-PCM, with 1.2 times the van der Waals radii (1.32 Å for H, and at least 2.4 Å for metals) and no surface tensions. The values in a vacuum are on the same structures. There most ions with two or more negative charges don't bind their last electrons, which only the basis holds in. CCSD(T) is a composite estimate of its basis limit in a vacuum, with ωB97M-V's solvation energy added: Hartree–Fock in quadruple zeta, MP2's correlation extrapolated from triple and quadruple zeta (both by PySCF), and Psi4's DLPNO-CCSD(T) less its local MP2 in triple zeta, with its normal cut-offs, but for a tight one on pairs and looser ones on triples. The bases are jun-cc-pV(n+d)Z for H, B to F and Al to Cl, cc-pwCVnZ for the d block, and aug-cc-pwCVnZ less its highest diffuse shell for the heavier p block, with core potentials from Cu on. The d block's outer cores and the heavier p block's d shells are correlated, and other cores are frozen. On 14 small reactions of ours, the local approximation was 0.014 eV (0.6% of their mean size) from canonical CCSD(T) on average, and at most 0.04 eV (3%), and bound every complex a little too weakly.", "charges_and_bond_orders": "Charges, Wiberg's bond orders (both in intrinsic atomic orbitals) and frontier levels are ωB97M-V's in SMD. Atoms are numbered by their lines in that point's own structure, and angles are in degrees.", "free_energies": "A free energy adds to each method's energy the zero-point and thermal terms of a rigid rotor and harmonic oscillator, with Grimme's free-rotor entropy for soft modes, at 1 mol/L. Each state is the lowest arrangement that was found for it, with no symmetry number or entropy of conformers, so values are for one bond. Changes of conformer and of hydrogen bonds, the moves of protons away from an intermediate's centre or within the reactants' and products' complexes, and a metal's uptake of water are all taken to be fast.", "barriers_and_rates": "The barrier is the largest rise in free energy along the path, from the separate reactants, their complex, or any intermediate that is reached before that rise's top. B3LYP-D4, with estimated thermal terms, judges which minima off the path are so reached. But where such a minimum seemed deep enough to raise the barrier, and its way in lay within about 30 kJ/mol of that top, ωB97M-V at 25 °C settles it for all methods. Every method's barrier is along the path that is lowest by ωB97M-V, which needn't be its own lowest. Rates are Eyring's, with no tunnelling or recrossing. The continuum is that of pure water at 25 °C at every temperature, which is a rough stand-in for a hot or concentrated bath, and its own entropy is counted in the energy. Bringing molecules together costs a gas's entropy here, so a barrier from the separate reactants probably grows too fast with temperature, by roughly 15 kJ/mol in 100 K, and these rates give no reliable activation energy."}, "known_errors": "These calculations missed their check against measurements, in every method. On 31 measured rates of molecules in water, ωB97M-V's barriers are 13 kJ/mol (17%) off on average, which is over a hundredfold in rate. It orders 49 of 53 clearly different pairs of molecules' rates rightly, but its differences are about as far off as the measured ones are large. Against 19 etch rates of Si, Ge and their compounds, each taken as one site's barrier, it's 27 kJ/mol (30%) off, and orders only 16 of 21 clear pairs rightly, so it doesn't predict selectivities. Its 22 activation energies are 30 kJ/mol (51%) too low on average. No molecule tested an oxidation, fluoride's attack on Si, or any bond of Si or Ge but Si–O, and nothing tested HfO₂, ZrO₂, a low-k film or any III–V compound but AlN. In our own tests, three new searches in place of the one, with an earlier and less thorough way of following them up, moved 102 barriers by 4 kJ/mol (6%) on average, 13 of them by over 10, and by at most 26. Converging and vibrating the structures again in a triple-zeta basis on every atom moved 21 smaller cases' barriers by 1.2 kJ/mol (1.4%) on average, and by at most 4. The forces leave out the grid's response. Adding it, on a finer grid, moved 34 structures' free energies by 0.3 kJ/mol on average (0.4% of a typical barrier), and by at most 3.", "separate_reactants": {"about": "The zero of every level is the cluster alone at 1 mol/L, and the etchant together with its waters at 1 mol/L, each in the continuum.", "cluster": {"centre": "Ge2", "centre's_charge": 0.46, "centre's_neighbours": [{"atoms": "Ge2–O1", "group": "OH, which leaves", "length_ang": 1.853, "bond_order": 0.73, "charge": -0.89, "hydrogen_bonds_accepted": 0}, {"atoms": "Ge2–Ge3", "group": "GeH₃", "length_ang": 2.44, "bond_order": 0.97, "charge": 0.28, "angle_from_the_leaving_atom": 103}, {"atoms": "Ge2–Ge4", "group": "GeH₃", "length_ang": 2.448, "bond_order": 0.95, "charge": 0.26, "angle_from_the_leaving_atom": 108}, {"atoms": "Ge2–Ge5", "group": "GeH₃", "length_ang": 2.448, "bond_order": 0.95, "charge": 0.26, "angle_from_the_leaving_atom": 108}], "highest_filled_eV": -8.948, "lowest_empty_eV": 0.971}, "etchant_with_its_waters": {"molecules": "H₂O₂ + 3 H₂O", "highest_filled_eV": -10.452}}, "mechanism": "associative: the centre takes a new group, and the bond breaks afterwards", "lowest_path_found": [{"point": "the reactants' complex", "molecules": "Ge₄H₁₀O + H₂O₂ + 3 H₂O", "free_energy_at_25_C_kJ_per_mol": {"ωB97M-V": 19.3, "PBE0-D3(BJ)": 14.9, "r²SCAN-D4": 13.7, "LC-ωPBE-D3(BJ)": 19.3, "ωB97M-V in C-PCM": 21.8}, "energy_without_thermal_terms_by_ωB97M-V_kJ_per_mol": -39.0, "centre": "Ge2", "centre's_charge": 0.43, "centre's_neighbours": [{"atoms": "Ge2–O5", "group": "OH, which leaves", "length_ang": 1.861, "bond_order": 0.69, "charge": -0.8, "hydrogen_bonds_accepted": 2}, {"atoms": "Ge2–Ge1", "group": "GeH₃", "length_ang": 2.439, "bond_order": 0.97, "charge": 0.28, "angle_from_the_leaving_atom": 101}, {"atoms": "Ge2–Ge3", "group": "GeH₃", "length_ang": 2.445, "bond_order": 0.96, "charge": 0.28, "angle_from_the_leaving_atom": 106}, {"atoms": "Ge2–Ge4", "group": "GeH₃", "length_ang": 2.445, "bond_order": 0.96, "charge": 0.27, "angle_from_the_leaving_atom": 105}]}, {"point": "saddle 1", "what": "Between the two ends of its descents, Ge2–O7 forms, H23 moves from O8 to O9 and H24 moves from O7 to O8.", "unstable_mode_per_cm": "148i", "that_mode_mostly_changes": ["O8–H23", "O9–H23"], "free_energy_at_25_C_kJ_per_mol": {"ωB97M-V": 104.5, "PBE0-D3(BJ)": 101.4, "r²SCAN-D4": 85.4, "LC-ωPBE-D3(BJ)": 105.9, "ωB97M-V in C-PCM": 111.3}, "energy_without_thermal_terms_by_ωB97M-V_kJ_per_mol": 45.6, "centre": "Ge2", "centre's_charge": 0.45, "centre's_neighbours": [{"atoms": "Ge2–O5", "group": "OH, which leaves", "length_ang": 2.018, "bond_order": 0.47, "charge": -0.9, "hydrogen_bonds_accepted": 1}, {"atoms": "Ge2–Ge1", "group": "GeH₃", "length_ang": 2.446, "bond_order": 0.96, "charge": 0.26, "angle_from_the_leaving_atom": 97}, {"atoms": "Ge2–Ge3", "group": "GeH₃", "length_ang": 2.454, "bond_order": 0.95, "charge": 0.26, "angle_from_the_leaving_atom": 88}, {"atoms": "Ge2–Ge4", "group": "GeH₃", "length_ang": 2.462, "bond_order": 0.93, "charge": 0.24, "angle_from_the_leaving_atom": 93}, {"atoms": "Ge2–O7", "group": "O(O)", "length_ang": 2.173, "bond_order": 0.33, "charge": -0.54, "hydrogen_bonds_accepted": 1, "angle_from_the_leaving_atom": 170}], "other_changing_bonds": [{"atoms": "O7–H24", "length_ang": 1.546, "bond_order": 0.19}, {"atoms": "O8–H23", "length_ang": 1.343, "bond_order": 0.31}, {"atoms": "O8–H24", "length_ang": 1.03, "bond_order": 0.66}, {"atoms": "O9–H23", "length_ang": 1.112, "bond_order": 0.52}]}, {"point": "intermediate 1", "what": "an adduct", "molecules": "Ge₄H₁₁O₃⁻ + H₃O⁺ + 2 H₂O", "free_energy_at_25_C_kJ_per_mol": {"ωB97M-V": 102.1, "PBE0-D3(BJ)": 98.5, "r²SCAN-D4": 83.4, "LC-ωPBE-D3(BJ)": 103.4, "ωB97M-V in C-PCM": 113.5}, "energy_without_thermal_terms_by_ωB97M-V_kJ_per_mol": 44.5, "centre": "Ge2", "centre's_charge": 0.45, "centre's_neighbours": [{"atoms": "Ge2–O5", "group": "OH, which leaves", "length_ang": 2.028, "bond_order": 0.46, "charge": -0.9, "hydrogen_bonds_accepted": 1}, {"atoms": "Ge2–Ge1", "group": "GeH₃", "length_ang": 2.46, "bond_order": 0.93, "charge": 0.25, "angle_from_the_leaving_atom": 93}, {"atoms": "Ge2–Ge3", "group": "GeH₃", "length_ang": 2.453, "bond_order": 0.95, "charge": 0.26, "angle_from_the_leaving_atom": 87}, {"atoms": "Ge2–Ge4", "group": "GeH₃", "length_ang": 2.445, "bond_order": 0.96, "charge": 0.26, "angle_from_the_leaving_atom": 97}, {"atoms": "Ge2–O7", "group": "O(O)", "length_ang": 2.162, "bond_order": 0.34, "charge": -0.55, "hydrogen_bonds_accepted": 1, "angle_from_the_leaving_atom": 169}]}, {"point": "saddle 2", "what": "Between the two ends of its descents, Ge2–O5 breaks, H26 moves from O9 to O10 and H27 moves from O10 to O5.", "unstable_mode_per_cm": "172i", "that_mode_mostly_changes": ["O10–H26", "O9–H26"], "free_energy_at_25_C_kJ_per_mol": {"ωB97M-V": 103.0, "PBE0-D3(BJ)": 99.4, "r²SCAN-D4": 83.7, "LC-ωPBE-D3(BJ)": 104.3, "ωB97M-V in C-PCM": 110.7}, "energy_without_thermal_terms_by_ωB97M-V_kJ_per_mol": 45.1, "centre": "Ge2", "centre's_charge": 0.45, "centre's_neighbours": [{"atoms": "Ge2–O5", "group": "OH, which leaves", "length_ang": 2.048, "bond_order": 0.44, "charge": -0.89, "hydrogen_bonds_accepted": 1}, {"atoms": "Ge2–Ge1", "group": "GeH₃", "length_ang": 2.445, "bond_order": 0.96, "charge": 0.26, "angle_from_the_leaving_atom": 95}, {"atoms": "Ge2–Ge3", "group": "GeH₃", "length_ang": 2.452, "bond_order": 0.95, "charge": 0.26, "angle_from_the_leaving_atom": 86}, {"atoms": "Ge2–Ge4", "group": "GeH₃", "length_ang": 2.462, "bond_order": 0.93, "charge": 0.25, "angle_from_the_leaving_atom": 93}, {"atoms": "Ge2–O7", "group": "O(O)", "length_ang": 2.13, "bond_order": 0.36, "charge": -0.55, "hydrogen_bonds_accepted": 1, "angle_from_the_leaving_atom": 170}], "other_changing_bonds": [{"atoms": "O5–H27", "length_ang": 1.531, "bond_order": 0.2}, {"atoms": "O9–H26", "length_ang": 1.111, "bond_order": 0.53}, {"atoms": "O10–H26", "length_ang": 1.345, "bond_order": 0.31}, {"atoms": "O10–H27", "length_ang": 1.035, "bond_order": 0.64}], "other_imaginary_modes_counted_as_real_per_cm": ["18i"]}, {"point": "the products' complex", "molecules": "Ge₄H₁₀O₂ + 4 H₂O", "free_energy_at_25_C_kJ_per_mol": {"ωB97M-V": 17.0, "PBE0-D3(BJ)": 14.4, "r²SCAN-D4": 13.0, "LC-ωPBE-D3(BJ)": 18.2, "ωB97M-V in C-PCM": 31.4}, "energy_without_thermal_terms_by_ωB97M-V_kJ_per_mol": -42.4, "centre": "Ge2", "centre's_charge": 0.41, "centre's_neighbours": [{"atoms": "Ge2–O5", "group": "OH₂, which leaves", "length_ang": 4.803, "bond_order": 0, "charge": -0.79, "hydrogen_bonds_accepted": 1}, {"atoms": "Ge2–Ge1", "group": "GeH₃", "length_ang": 2.445, "bond_order": 0.96, "charge": 0.29}, {"atoms": "Ge2–Ge3", "group": "GeH₃", "length_ang": 2.445, "bond_order": 0.96, "charge": 0.28}, {"atoms": "Ge2–Ge4", "group": "GeH₃", "length_ang": 2.446, "bond_order": 0.96, "charge": 0.29}, {"atoms": "Ge2–O7", "group": "O(O)", "length_ang": 1.895, "bond_order": 0.65, "charge": -0.46, "hydrogen_bonds_accepted": 2}]}], "barrier": {"at_25_C_kJ_per_mol": {"ωB97M-V": 104.5, "PBE0-D3(BJ)": 101.4, "r²SCAN-D4": 85.4, "LC-ωPBE-D3(BJ)": 105.9, "ωB97M-V in C-PCM": 113.5}, "range_over_the_methods_kJ_per_mol": 28.1, "that_range_as_percent_of_ωB97M-V's_barrier": 27, "by_ωB97M-V_it_runs": "from the separate reactants to saddle 1", "its_parts_by_ωB97M-V_kJ_per_mol": {"energy_in_a_vacuum": 17.8, "the_continuum": 27.8, "zero_point_energy": -2.0, "thermal_enthalpy": -4.7, "minus_T_times_entropy": 65.5}, "the_same_rise_by_the_structures'_B3LYP-D4_kJ_per_mol": 101.0}, "rates": [{"celsius": 25, "barrier_by_ωB97M-V_kJ_per_mol": 104.5, "log10_of_the_rate_per_second_with_1_mol_per_L_of_etchant": {"ωB97M-V": -5.5, "PBE0-D3(BJ)": -5.0, "r²SCAN-D4": -2.2, "LC-ωPBE-D3(BJ)": -5.8, "ωB97M-V in C-PCM": -7.1}, "log10_of_the_dilute_rate_constant_from_the_separate_reactants_by_ωB97M-V_L_per_mol_s": -5.5}, {"celsius": 80, "barrier_by_ωB97M-V_kJ_per_mol": 116.7, "log10_of_the_rate_per_second_with_1_mol_per_L_of_etchant": {"ωB97M-V": -4.4, "PBE0-D3(BJ)": -3.9, "r²SCAN-D4": -1.6, "LC-ωPBE-D3(BJ)": -4.6, "ωB97M-V in C-PCM": -5.6}}], "another_path": {"mechanism": "direct: no adduct of the new group was found to lie on the path", "points": ["the reactants' complex", {"point": "saddle 3", "what": "Between the two ends of its descents, Ge2–O6 forms and Ge2–O5 breaks.", "unstable_mode_per_cm": "63i", "that_mode_mostly_changes": ["Ge2–O6"], "free_energy_at_25_C_kJ_per_mol": {"ωB97M-V": 107.0, "PBE0-D3(BJ)": 104.7, "r²SCAN-D4": 93.7, "LC-ωPBE-D3(BJ)": 114.9, "ωB97M-V in C-PCM": 112.2}, "energy_without_thermal_terms_by_ωB97M-V_kJ_per_mol": 46.4, "centre": "Ge2", "centre's_charge": 0.48, "centre's_neighbours": [{"atoms": "Ge2–O5", "group": "OH₂, which leaves", "length_ang": 2.033, "bond_order": 0.47, "charge": -0.67, "hydrogen_bonds_accepted": 0}, {"atoms": "Ge2–Ge1", "group": "GeH₃", "length_ang": 2.464, "bond_order": 0.93, "charge": 0.26, "angle_from_the_leaving_atom": 125}, {"atoms": "Ge2–Ge3", "group": "GeH₃", "length_ang": 2.494, "bond_order": 0.9, "charge": 0.2, "angle_from_the_leaving_atom": 87}, {"atoms": "Ge2–Ge4", "group": "GeH₃", "length_ang": 2.446, "bond_order": 0.96, "charge": 0.29, "angle_from_the_leaving_atom": 107}, {"atoms": "Ge2–O6", "group": "O(O)", "length_ang": 2.265, "bond_order": 0.28, "charge": -0.51, "hydrogen_bonds_accepted": 2, "angle_from_the_leaving_atom": 75}]}, "the products' complex"], "barrier_at_25_C_kJ_per_mol": {"ωB97M-V": 107.0, "PBE0-D3(BJ)": 104.7, "r²SCAN-D4": 93.7, "LC-ωPBE-D3(BJ)": 114.9, "ωB97M-V in C-PCM": 112.2}}, "net_reaction": {"about": "That bond's reaction with the neutral reagent, between separate molecules in the continuum with no explicit water, each at 1 mol/L but for water, which is pure. Against eight measured equilibria, ωB97M-V's net reactions are 28 kJ/mol (109%) too favourable for the four in which HF replaces a borate's OH, and 6 (47%) off on average for the rest.", "smiles": "OO + [OH][Ge]([GeH3])([GeH3])[GeH3] >> O + O[O][Ge]([GeH3])([GeH3])[GeH3]", "free_energy_at_25_C_kJ_per_mol": {"ωB97M-V": 1.9, "PBE0-D3(BJ)": 3.5, "r²SCAN-D4": -0.6, "LC-ωPBE-D3(BJ)": 4.5, "CCSD(T)": -0.5, "ωB97M-V in C-PCM": 3.7}, "energy_without_thermal_terms_by_ωB97M-V_kJ_per_mol": -10.2}, "other_saddles_or_held_points": {"about": "These are the structures' own B3LYP-D4 energies, with no thermal terms, above the reactants' complex. None is on the paths above.", "list": [{"between": ["the products' complex", "an adduct"], "is_a_saddle": false, "energy_kJ_per_mol": 94.5, "changing_bonds_ang": ["Ge–O 3.46"]}, {"between": ["the reactants' complex", "an adduct"], "is_a_saddle": true, "energy_kJ_per_mol": 98.3, "changing_bonds_ang": ["Ge–O 3.10"]}]}, "starts_in_the_search": 9484, "series": ["Ge–OH, with H or GeH₃ on the centre, in which what changes is the number of GeH₃ groups on the centre", "Ge(GeH₃)₃–OH with each etchant"], "structures_ang": {"the separate cluster": ["O 1.808 0.984 -0.810", "Ge 0.306 0.133 -0.140", "Ge 0.783 -2.222 -0.567", "Ge 0.159 0.662 2.246", "Ge -1.631 0.958 -1.389", "H 1.740 1.945 -0.694", "H 2.061 -2.662 0.175", "H -0.398 -3.080 -0.070", "H 0.976 -2.472 -2.077", "H 1.419 0.174 2.992", "H 0.029 2.186 2.452", "H -1.077 -0.023 2.864", "H -1.779 2.484 -1.209", "H -2.918 0.277 -0.878", "H -1.479 0.656 -2.895"], "the reactants' complex": ["Ge 1.426 -2.268 -1.570", "Ge 1.400 0.073 -0.883", "Ge 1.485 1.668 -2.734", "Ge 2.909 0.620 0.962", "O -0.305 0.212 -0.151", "O -1.555 -0.145 2.777", "O -0.647 -1.099 2.187", "O -0.747 2.273 1.617", "O -3.736 -0.893 1.436", "O -2.581 -0.916 -1.040", "H 1.228 -3.178 -0.340", "H 0.285 -2.534 -2.573", "H 2.771 -2.613 -2.237", "H 1.253 3.102 -2.215", "H 2.863 1.606 -3.422", "H 0.394 1.336 -3.774", "H 4.357 0.768 0.454", "H 2.869 -0.482 2.040", "H 2.469 1.952 1.605", "H -3.386 -0.918 0.507", "H -0.454 -0.687 1.298", "H -0.449 1.079 0.298", "H 0.143 2.484 1.939", "H -1.039 1.510 2.168", "H -4.456 -0.244 1.420", "H -2.427 -0.383 2.343", "H -1.714 -0.505 -0.786", "H -2.358 -1.815 -1.325"], "saddle 1": ["Ge -1.433 -2.809 -1.212", "Ge -0.510 -0.794 -0.178", "Ge 1.563 -1.207 1.069", "Ge -1.721 1.242 -0.849", "O -1.501 -0.948 1.572", "O 1.714 -1.258 -2.207", "O 0.662 -0.288 -1.938", "O 1.885 1.789 -1.033", "O 1.315 2.319 1.291", "O -0.706 1.375 2.523", "H -0.804 -3.101 -2.595", "H -2.960 -2.671 -1.418", "H -1.203 -4.053 -0.322", "H 2.818 -0.520 0.500", "H 1.413 -0.772 2.544", "H 1.834 -2.731 1.083", "H -0.954 2.564 -0.642", "H -2.121 1.172 -2.342", "H -3.028 1.329 -0.027", "H -2.460 -0.926 1.426", "H 1.241 -1.945 -2.708", "H 2.838 1.605 -1.046", "H 1.525 2.036 0.236", "H 1.430 0.948 -1.415", "H 1.201 3.283 1.328", "H 0.468 1.893 1.720", "H -1.059 0.478 2.211", "H -1.449 1.990 2.429"], "intermediate 1": ["Ge -1.166 -2.023 0.037", "Ge -0.804 0.384 0.392", "Ge 1.142 1.844 0.071", "Ge -2.862 1.595 0.915", "O -0.175 0.128 2.303", "O -1.480 1.688 -2.321", "O -1.190 0.386 -1.735", "O 1.170 -0.520 -2.438", "O 2.286 -1.767 -0.546", "O 1.963 -1.254 1.851", "H -0.484 -2.863 1.139", "H -0.689 -2.559 -1.329", "H -2.687 -2.297 0.126", "H 1.124 2.948 1.153", "H 2.498 1.118 0.168", "H 1.106 2.555 -1.304", "H -3.954 1.368 -0.153", "H -3.427 1.115 2.273", "H -2.630 3.119 1.033", "H -0.814 -0.392 2.814", "H -0.623 2.150 -2.283", "H 0.252 -0.141 -2.237", "H 2.015 -2.694 -0.663", "H 1.714 0.232 -2.716", "H 1.786 -1.200 -1.274", "H 2.096 -1.491 0.487", "H 1.121 -0.718 2.086", "H 2.712 -0.715 2.150"], "saddle 2": ["Ge -1.439 -2.795 -1.196", "Ge -0.435 -0.780 -0.242", "Ge 1.619 -1.195 1.030", "Ge -1.647 1.264 -0.885", "O -1.399 -0.915 1.560", "O 1.607 -1.302 -2.417", "O 0.654 -0.281 -2.003", "O 2.059 1.672 -0.906", "O 1.106 2.472 1.315", "O -0.676 1.334 2.556", "H -1.005 -3.025 -2.663", "H -2.982 -2.688 -1.177", "H -1.057 -4.057 -0.389", "H 2.922 -1.004 0.227", "H 1.708 -0.304 2.287", "H 1.587 -2.662 1.524", "H -2.746 1.583 0.155", "H -0.773 2.526 -1.042", "H -2.357 1.033 -2.241", "H -2.361 -0.911 1.439", "H 1.048 -1.916 -2.925", "H 2.947 1.323 -0.733", "H 1.439 2.078 0.412", "H 1.565 0.923 -1.369", "H 0.783 3.370 1.129", "H 0.288 1.913 1.818", "H -1.003 0.426 2.184", "H -1.452 1.916 2.551"], "the products' complex": ["Ge 1.962 1.160 2.514", "Ge 0.263 0.015 1.180", "Ge 0.756 -2.326 0.671", "Ge -2.031 0.410 1.933", "O -1.212 -1.925 -2.959", "O 1.506 0.936 -1.117", "O 0.214 0.958 -0.462", "O -0.100 3.663 0.124", "O -2.028 0.482 -1.968", "O 1.405 -1.167 -2.761", "H 1.644 2.668 2.576", "H 3.366 0.964 1.912", "H 1.946 0.584 3.943", "H 0.787 -3.100 2.004", "H 2.124 -2.471 -0.022", "H -0.340 -2.924 -0.231", "H -3.035 -0.216 0.946", "H -2.210 -0.245 3.316", "H -2.304 1.921 2.046", "H -1.355 -2.588 -2.267", "H 1.434 0.139 -1.724", "H -1.598 -1.089 -2.592", "H -0.007 2.712 -0.108", "H 0.382 3.745 0.961", "H -1.208 0.689 -1.459", "H -2.716 0.388 -1.290", "H 1.883 -1.887 -2.320", "H 0.473 -1.495 -2.847"], "saddle 3": ["Ge 2.015 -1.052 -0.186", "Ge 0.401 0.809 -0.151", "Ge 1.064 2.119 -2.167", "Ge 0.337 2.371 1.730", "O -1.471 0.755 -0.941", "O -0.723 -0.701 1.108", "O -2.125 -0.357 1.336", "O 0.431 -1.044 3.520", "O -1.135 -2.823 -0.484", "O -1.458 -1.207 -2.625", "H 3.410 -0.399 -0.303", "H 1.992 -1.958 1.060", "H 1.782 -1.917 -1.441", "H 0.228 3.412 -2.338", "H 0.911 1.307 -3.477", "H 2.550 2.547 -2.076", "H 0.155 3.816 1.224", "H -0.819 2.028 2.690", "H 1.670 2.278 2.499", "H -1.497 0.037 -1.669", "H -2.056 0.421 -0.211", "H -2.080 0.307 2.050", "H 1.307 -1.405 3.317", "H 0.009 -0.920 2.627", "H -1.956 -3.245 -0.191", "H -0.977 -2.074 0.159", "H -0.633 -1.201 -3.134", "H -1.333 -1.904 -1.925"]}, "run_times": ["search by a learned potential (OrbMol-v2) plus a model of solvation (28 atoms): 1,011 s on 32 vCPUs (AMD EPYC).", "convergence of saddles, with the descents to their ends, by B3LYP-D4 in C-PCM water, in PySCF, 11 runs (28 atoms): 192 to 2,035 s each on 16 vCPUs (AMD EPYC).", "relaxation of the lowest candidates by B3LYP-D4 in C-PCM water, in PySCF, 3 runs (28 atoms): 650 to 727 s each on 16 vCPUs (AMD EPYC, Intel Xeon).", "vibrations by B3LYP-D4 in C-PCM water, in PySCF, 6 runs (28 atoms): 994 to 1,287 s each on 32 vCPUs (AMD EPYC, Intel Xeon).", "def2-TZVPD single points in PySCF, in four functionals in SMD water, and in ωB97M-V also in C-PCM and a vacuum, 9 runs (28 atoms): 569 to 1,073 s each on 8 vCPUs (AMD EPYC, Intel Xeon).", "search by a learned potential (OrbMol-v2) plus a model of solvation, 3 runs (13 to 16 atoms): 31 to 131 s each on 16 vCPUs (AMD EPYC).", "relaxation of the lowest candidates by B3LYP-D4 in C-PCM water, in PySCF, 2 runs (15 to 16 atoms): 80 to 229 s each on 8 vCPUs (AMD EPYC).", "vibrations by B3LYP-D4 in C-PCM water, in PySCF, 2 runs (15 to 16 atoms): 257 to 281 s each on 16 vCPUs (AMD EPYC).", "relaxation of the lowest candidates by B3LYP-D4 in C-PCM water, in PySCF, 3 runs (3 to 13 atoms): 17 to 130 s each on 4 vCPUs (AMD EPYC).", "vibrations by B3LYP-D4 in C-PCM water, in PySCF, 3 runs (3 to 13 atoms): 7 to 184 s each on 4 vCPUs (AMD EPYC, Intel Xeon).", "search by a learned potential (OrbMol-v2) plus a model of solvation, 2 runs (3 to 4 atoms): 10 to 60 s each on 4 vCPUs (AMD EPYC).", "def2-TZVPD single points in PySCF, in four functionals in SMD water, and in ωB97M-V also in C-PCM and a vacuum, 5 runs (3 to 16 atoms): 18 to 388 s each on 4 vCPUs (AMD EPYC, Intel Xeon)."]}